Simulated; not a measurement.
{"formula": "Rh4Zn3Al", "space_group": "P4/mmm", "property": "optical response and colour of a metal", "method": {"name": "r²SCAN", "program": "dft", "known_error": "In our tests on 21 metals, its reflectance near 633 nm missed the measured one by 4 percentage points in the median, but by 19 to 28 in copper, TiN and AuAl₂, and in an earlier test by 38 in VN."}, "notes": ["The spectrum is that of independent particles, without local fields or spin–orbit coupling. The free electrons' damping isn't calculated, but taken as 0.1 eV. The transitions between bands are smeared by 0.1 eV, and their lifetimes, which would smooth peaks and dips, are left out.", "A reflectance is a flat surface's at normal incidence, and the colour is that of its mirror reflection in daylight. They and ε are means over polarisations. The film is free-standing and has that mean ε, and the sunlight is AM1.5G. The sphere is far smaller than the wavelength, and a value for a range is a mean over photon energy.", "The lowest plasmon is taken as the first energy at which ε₁ rises through zero with an ε₂ under 2, or under 5 if that zero is sharp. The strongest peak of energy loss can lie far higher. Over 8 eV ε₁ often grazes zero, so the plasmon can be many eV wide, and another zero could have counted. Its energy hasn't been tested against measurement."], "structure": {"cell": {"a": 2.978, "c": 11.946}, "sites": [["Rh", "2g", 0, 0, 0.1257], ["Rh", "2g", 0, 0, 0.3781], ["Zn", "1c", 0.5, 0.5, 0], ["Zn", "2h", 0.5, 0.5, 0.2487], ["Al", "1d", 0.5, 0.5, 0.5]], "relaxed_in": "r²SCAN", "starting_structure": "a calculated one from the Alexandria database"}, "values": {"unscreened_plasma_energy_of_free_electrons_eV": 6.23, "least_unscreened_plasma_energy_over_polarisations_eV": 5.36, "polarisation_of_plasmon_and_onset": "across c", "lowest_plasmon_eV": 19.59, "interband_onset_eV": null, "reflectance_percent": {"450 nm": 49, "550 nm": 50, "633 nm": 48, "650 nm": 49}, "permittivity_at_633_nm": {"ε1": -0.55, "ε2": 13}, "interband_ε2": {"0.5 eV": 36, "0.75 eV": 17, "1 eV": 15, "1.25 eV": 12, "1.5 eV": 11, "2 eV": 13, "3 eV": 12, "5 eV": 4.3}, "plasmonic_quality_−ε1/ε2_at_633_nm": 0.04, "colour_CIELAB": {"L*": 76, "a*": -1, "b*": 0, "C*": 1}, "sunlight_absorbed_by_an_opaque_piece_percent": 38, "daylight_through_a_10_nm_film_percent": 30, "width_of_hyperbolic_range_eV": 0.0, "absorption_of_a_small_sphere_in_water_um2_per_um3": {"400 to 700 nm": 19, "700 to 1350 nm": 7.7}, "mean_interband_ε2_from_800_to_2500_nm": 16}, "ground_state": {"method": "r²SCAN", "program": "dft", "energy_above_hull_meV_per_atom": 1, "magnetic_order": "none"}, "notes_on_the_results": {"notes": ["The free electrons' plasma energy is 6.23 eV (6.6 across c and 5.4 along c). The plasmon is given for light polarised across c, where the crystal conducts best. That polarisation's ε₁ first rises through zero at 1.98 eV, but with an ε₂ of 14 that is too damped to count as a plasmon. The lowest zero that is sharp, or has little loss, is the plasmon at 19.59 eV.", "Up to 8 eV, the mean ε₂ of the transitions between bands has local peaks of 14 at 2.2 eV and 7.4 at 6.0 eV. For light polarised across c, the ε₂ of the transitions between bands is already over 1 at 0.3 eV, the lowest energy that is looked at, so no onset is given. A clear window, in which it stays under 1 just above the plasmon, is looked for only where the plasmon lies under 5 eV.", "Between 0.5 and 5 eV, a small sphere of it in water absorbs with its most prominent peak at 4.48 eV, where its cross-section for each volume is 71 μm² per μm³ and ε is −0.87 + 5.1i for the polarisation that absorbs most. The sphere's plasmon needs ε₁ near −3.5 and a small ε₂.", "From 1.98 eV to 2.11 eV, ε₁ is negative for one polarisation and positive for another, and that is the widest of several such stretches. But to count as hyperbolic it has to be larger in size than ε₂ in both, and no such range is 0.05 eV wide. Within that stretch it comes nearest at 2.04 eV, where ε is 0.28 + 14i across c and −0.85 + 14i along c."]}, "run_times": {"this_property": ["r²SCAN single point with independent-particle optics (8 atoms, 600 k-points, 54 empty bands, k·p interpolation between the k-points): 17 min on 4 vCPUs (AMD EPYC)."]}}